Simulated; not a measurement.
{"material": "amorphous Lu₂Ti₂O₇ on GaN", "family": "amorphous insulators on GaN and silicon carbide", "design": {"channel": "GaN", "host": "Lu", "guest": "Ti", "share": 0.5, "nitrogen": 0}, "what": "one cell of amorphous Lu₂Ti₂O₇", "formula": "Lu18Ti18O63", "method": "Quenched from the melt with the learned potential PET-MAD, which also gave the vibrations, and relaxed with its cell in r²SCAN (our DFT code). The gap with vibrations is from one snapshot, so its difference from the gap at rest is noisy. A gap is at Γ. It passes over one filled level for every 20 anions, and up to as many empty ones that are spread over fewer than ten atoms. The optical permittivity is from r²SCAN in VASP.", "check_against_measurements": {"summary": "Barriers for holes were compared with 18 photoemission values from three groups, mostly of simple oxides on GaN. A change of insulator within one group's values was 0.63 eV off, against 1.03 eV for predicting no change, but among the metal oxides alone it was hardly better than predicting no change. Barriers for electrons failed the same check (1.6 eV off, no better than no change), and oxynitrides, the interface's own dipole and the other properties are unchecked.", "properties": {"barrier for holes": {"bar": "missed, with an error in a change of 0.63 eV, where 0.5 was allowed and predicting no change gives 1.03", "least_change_taken_as_resolved": "0.65 eV"}}, "failed": {"barrier for electrons": "an error in a change of 1.63 eV, against a bar of 0.50 and 1.60 for predicting no change"}}, "known_limit": "Against 12 measured cases on GaN and SiC, ten of this method's conduction edges were within about 0.8 eV, as often high as low. MgO's was about 3 eV too low, and that of an oxide of Al and Ti 1.5 eV too high. So a change in the barrier for electrons between insulators was no better than predicting none.", "caveats": ["By our own rule, a cell is partly crystallised if its cations' strongest Bragg peak is over half a perfect crystal's. Glassy ones have 0.15 to 0.4 of it, and some lie between.", "The hybrid's gaps of these glasses can miss those of real films by about 2 eV either way. Silica's is 9.9 eV against a measured 8.9 (Afanas'ev and Stesmans, 2000), and MgO's barriers on GaN are 2.3 eV for holes and 0.1 for electrons, against a measured 1.2 and 2.8 (Supardan and colleagues, 2019)."], "quench_ps": 14.7, "partly_crystallised": false, "density_g_cm3": 6.492, "optical_permittivity_zz": 4.39, "gap_ev": {"r2scan": 3.398, "hse06": 4.677, "dielectric_dependent_pbe0": 5.227, "dielectric_dependent_pbe0_with_vibrations": 5.074}, "cations": {"Lu": {"anions_around": 6.833, "median_bond_angstrom": 2.257}, "Ti": {"anions_around": 5.278, "median_bond_angstrom": 1.91}}, "largest_force_left_ev_angstrom": 0.047, "structure_from_learned_potential": {"lattice_angstrom": [[10.872, 0.0, 0.0], [0.0, 10.872, 0.0], [0.0, 0.0, 10.872]], "sites_fractional": [["Lu", 0.2478, 0.7806, 0.3332], ["Lu", 0.4074, 0.9483, 0.0645], ["Lu", 0.3035, 0.7437, 0.8222], ["Ti", 0.3726, 0.9652, 0.5382], ["Ti", 0.064, 0.7228, 0.0715], ["O", 0.9846, 0.8531, 0.9997], ["O", 0.3946, 0.6177, 0.7045], ["Lu", 0.3293, 0.5275, 0.0825], ["O", 0.2201, 0.2897, 0.4955], ["O", 0.0875, 0.7613, 0.4589], ["O", 0.2386, 0.5765, 0.2625], ["O", 0.4503, 0.6163, 0.9455], ["O", 0.5779, 0.2903, 0.8454], ["Lu", 0.9161, 0.0823, 0.3799], ["O", 0.3931, 0.8201, 0.2091], ["O", 0.0916, 0.1126, 0.2875], ["O", 0.7007, 0.5754, 0.009], ["O", 0.6094, 0.8165, 0.096], ["Ti", 0.6127, 0.858, 0.7177], ["O", 0.1431, 0.6596, 0.7115], ["Ti", 0.0375, 0.2677, 0.2039], ["O", 0.3281, 0.1167, 0.6373], ["Lu", 0.0588, 0.0029, 0.1249], ["O", 0.7828, 0.9988, 0.9812], ["Ti", 0.8552, 0.8996, 0.8852], ["O", 0.6193, 0.2029, 0.5603], ["Ti", 0.9079, 0.7521, 0.3363], ["Ti", 0.0402, 0.6536, 0.573], ["O", 0.5514, 0.078, 0.0933], ["O", 0.818, 0.4073, 0.5647], ["O", 0.4096, 0.7739, 0.4689], ["O", 0.8858, 0.1293, 0.1743], ["O", 0.9087, 0.9108, 0.2772], ["O", 0.9189, 0.3737, 0.1425], ["O", 0.2827, 0.0848, 0.1372], ["Ti", 0.604, 0.7128, 0.969], ["Ti", 0.5509, 0.4648, 0.3133], ["O", 0.4075, 0.1129, 0.9053], ["O", 0.1888, 0.3341, 0.2461], ["O", 0.9097, 0.6074, 0.7194], ["Ti", 0.8175, 0.5631, 0.8603], ["O", 0.4503, 0.0989, 0.4308], ["O", 0.8347, 0.1912, 0.7397], ["O", 0.1795, 0.1559, 0.8215], ["Lu", 0.738, 0.5813, 0.5797], ["Lu", 0.9866, 0.3351, 0.5309], ["Ti", 0.8813, 0.0542, 0.6625], ["O", 0.8955, 0.4109, 0.8733], ["Lu", 0.2634, 0.2327, 0.9987], ["O", 0.3152, 0.8949, 0.6874], ["O", 0.547, 0.9598, 0.598], ["Lu", 0.082, 0.521, 0.8504], ["O", 0.2587, 0.967, 0.4188], ["O", 0.3388, 0.3483, 0.718], ["O", 0.6933, 0.2696, 0.0765], ["O", 0.4963, 0.5654, 0.2], ["O", 0.3393, 0.5251, 0.48], ["Ti", 0.6276, 0.0599, 0.4575], ["Ti", 0.2243, 0.461, 0.3825], ["Ti", 0.3013, 0.0329, 0.8027], ["O", 0.0748, 0.3452, 0.7189], ["O", 0.5118, 0.8356, 0.8555], ["O", 0.2637, 0.9169, 0.9207], ["O", 0.6254, 0.9304, 0.3396], ["O", 0.5852, 0.5918, 0.4261], ["Lu", 0.4447, 0.2856, 0.5367], ["Ti", 0.549, 0.2264, 0.9981], ["Lu", 0.83, 0.5508, 0.1516], ["O", 0.5447, 0.4433, 0.6072], ["O", 0.2066, 0.4171, 0.9616], ["O", 0.9508, 0.61, 0.9855], ["O", 0.7646, 0.932, 0.7306], ["O", 0.1943, 0.6593, 0.9793], ["O", 0.9982, 0.1308, 0.5602], ["O", 0.1452, 0.8345, 0.1725], ["O", 0.9712, 0.0071, 0.8016], ["O", 0.4353, 0.3443, 0.3449], ["O", 0.7451, 0.7525, 0.8701], ["Lu", 0.5571, 0.7549, 0.2929], ["Lu", 0.6994, 0.3198, 0.6917], ["Lu", 0.9814, 0.229, 0.8658], ["Ti", 0.7814, 0.2728, 0.2157], ["O", 0.9898, 0.655, 0.2211], ["O", 0.0843, 0.5077, 0.4808], ["O", 0.7887, 0.017, 0.5167], ["O", 0.7107, 0.1514, 0.3215], ["O", 0.7635, 0.6991, 0.2736], ["O", 0.8771, 0.6902, 0.4964], ["Lu", 0.7131, 0.9978, 0.1691], ["Lu", 0.2835, 0.1492, 0.3229], ["O", 0.6807, 0.5166, 0.7737], ["Lu", 0.4822, 0.467, 0.8033], ["O", 0.6047, 0.7199, 0.6293], ["Ti", 0.2168, 0.2567, 0.6711], ["Ti", 0.4551, 0.6293, 0.5522], ["O", 0.711, 0.4241, 0.2719], ["O", 0.9336, 0.2818, 0.3501], ["O", 0.4307, 0.3373, 0.0455], ["O", 0.0707, 0.1932, 0.0435]]}, "structure_after_r2scan": {"lattice_angstrom": [[10.969, -0.002, -0.124], [-0.002, 10.899, -0.057], [-0.124, -0.057, 10.739]], "sites_fractional": [["Lu", 0.2449, 0.7848, 0.3312], ["Lu", 0.4127, 0.955, 0.0664], ["Lu", 0.3023, 0.7461, 0.8195], ["Ti", 0.3775, 0.9651, 0.5405], ["Ti", 0.0698, 0.7154, 0.0715], ["O", 0.0058, 0.8323, 0.9727], ["O", 0.3973, 0.6201, 0.7043], ["Lu", 0.3269, 0.526, 0.0797], ["O", 0.2207, 0.2941, 0.4957], ["O", 0.0813, 0.7686, 0.4547], ["O", 0.2277, 0.5801, 0.2516], ["O", 0.4483, 0.6183, 0.9457], ["O", 0.5845, 0.2901, 0.8464], ["Lu", 0.9133, 0.0846, 0.3854], ["O", 0.3857, 0.8188, 0.2041], ["O", 0.0851, 0.1052, 0.2826], ["O", 0.7004, 0.5834, 0.0073], ["O", 0.6012, 0.8207, 0.097], ["Ti", 0.6137, 0.8578, 0.7228], ["O", 0.1446, 0.6635, 0.7058], ["Ti", 0.0357, 0.2597, 0.2031], ["O", 0.3283, 0.1188, 0.6383], ["Lu", 0.0124, 0.9891, 0.1156], ["O", 0.8308, 0.9708, 0.0057], ["Ti", 0.8596, 0.8793, 0.873], ["O", 0.6332, 0.2005, 0.5783], ["Ti", 0.8975, 0.7523, 0.3324], ["Ti", 0.0365, 0.6627, 0.5674], ["O", 0.5715, 0.0751, 0.0655], ["O", 0.8216, 0.4005, 0.5753], ["O", 0.4109, 0.7748, 0.4664], ["O", 0.8721, 0.1335, 0.1747], ["O", 0.8955, 0.9138, 0.2746], ["O", 0.9146, 0.3629, 0.1314], ["O", 0.3201, 0.1051, 0.1503], ["Ti", 0.5959, 0.7143, 0.97], ["Ti", 0.5583, 0.4653, 0.3105], ["O", 0.4016, 0.1205, 0.9033], ["O", 0.1852, 0.3317, 0.2472], ["O", 0.909, 0.62, 0.723], ["Ti", 0.8156, 0.5716, 0.8579], ["O", 0.4536, 0.1018, 0.4383], ["O", 0.8623, 0.176, 0.7781], ["O", 0.1745, 0.1578, 0.8182], ["Lu", 0.7322, 0.5715, 0.5742], ["Lu", 0.9903, 0.3414, 0.5309], ["Ti", 0.8839, 0.0468, 0.6679], ["O", 0.8854, 0.4156, 0.8579], ["Lu", 0.2623, 0.2288, 0.0062], ["O", 0.3148, 0.8974, 0.6865], ["O", 0.5483, 0.9562, 0.5979], ["Lu", 0.0774, 0.5323, 0.8409], ["O", 0.2606, 0.9666, 0.4187], ["O", 0.3488, 0.3505, 0.7194], ["O", 0.6687, 0.292, 0.095], ["O", 0.4912, 0.5626, 0.1965], ["O", 0.3348, 0.5324, 0.4693], ["Ti", 0.6302, 0.0608, 0.4641], ["Ti", 0.2147, 0.4685, 0.3772], ["Ti", 0.2962, 0.0359, 0.8015], ["O", 0.085, 0.3592, 0.715], ["O", 0.5102, 0.8332, 0.8546], ["O", 0.271, 0.9191, 0.9229], ["O", 0.6197, 0.9339, 0.339], ["O", 0.5858, 0.5967, 0.4218], ["Lu", 0.4604, 0.2849, 0.5442], ["Ti", 0.5435, 0.2315, 0.9957], ["Lu", 0.8308, 0.5454, 0.1503], ["O", 0.543, 0.4565, 0.6009], ["O", 0.1671, 0.3988, 0.9623], ["O", 0.9495, 0.6023, 0.9877], ["O", 0.7458, 0.9603, 0.7582], ["O", 0.1969, 0.6507, 0.9741], ["O", 0.9889, 0.1405, 0.5661], ["O", 0.13, 0.8381, 0.1751], ["O", 0.9722, 0.9353, 0.7522], ["O", 0.4562, 0.3436, 0.3514], ["O", 0.7387, 0.7535, 0.8623], ["Lu", 0.5506, 0.7564, 0.2933], ["Lu", 0.7319, 0.3102, 0.7205], ["Lu", 0.003, 0.2638, 0.8845], ["Ti", 0.7783, 0.2748, 0.2218], ["O", 0.9818, 0.6557, 0.2225], ["O", 0.08, 0.5149, 0.4736], ["O", 0.7913, 0.0049, 0.522], ["O", 0.7127, 0.1524, 0.3317], ["O", 0.7555, 0.7005, 0.2654], ["O", 0.8734, 0.6815, 0.4906], ["Lu", 0.713, 0.9928, 0.1704], ["Lu", 0.2768, 0.1484, 0.3331], ["O", 0.683, 0.5121, 0.7713], ["Lu", 0.4902, 0.4691, 0.8027], ["O", 0.61, 0.7187, 0.6311], ["Ti", 0.2228, 0.2632, 0.6705], ["Ti", 0.4563, 0.627, 0.5512], ["O", 0.7243, 0.4317, 0.286], ["O", 0.9362, 0.2831, 0.349], ["O", 0.4196, 0.3502, 0.0252], ["O", 0.0725, 0.1715, 0.0487]]}, "run_times": ["r²SCAN and HSE06 on the channel's crystal in our DFT code (4 atoms): 11 s on 16 vCPUs (Intel Xeon).", "melt, quench and vibrations of the glass with PET-MAD, 6 runs (99 atoms): 844 to 4,492 s each on 4 vCPUs (AMD EPYC, Intel Xeon).", "r²SCAN relaxation of the glass in our DFT code, 6 runs (99 atoms): 146 to 550 s each on 16 vCPUs (AMD EPYC, Intel Xeon).", "levels of the glass in our DFT code, once with HSE06 and twice with dielectric-dependent PBE0, 6 runs (99 atoms): 419 to 1,345 s each on 16 vCPUs (AMD EPYC, Intel Xeon).", "melt and quench of the insulator on the channel with PET-MAD, 10 runs (287 atoms): 708 to 1,619 s each on 16 vCPUs (AMD EPYC, Intel Xeon).", "r²SCAN relaxation of the stack in our DFT code, 10 runs (377 atoms): 442 to 750 s each on 16 vCPUs (AMD EPYC, Intel Xeon)."]}